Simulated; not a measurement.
{"series": "Core levels after a step on amorphous HfO₂ with 6.7 OH per nm²: first a precursor of Hf binds at O–H and loses NMe₂ as HNMe₂; and in this step H₂O replaces the grafted group's NMe₂ with OH, releasing HNMe₂", "what_changes": "the rest of the precursor", "about": "These values are gathered from the members' own records, and the series may have further members that aren't given here. A pair of members is compared in the methods that have both. The methods disagree on it if two put it in opposite orders, each by more than any stated margin, and it's otherwise too close to tell if one is within that margin. Signs are counted likewise. A percentage is null where the mean size is within the margin. Agreement between methods doesn't show that they're right.", "quantities": [{"quantity": "Hf 4f7/2 binding energy from the clean face's vacuum level, in eV", "methods_and_checks": ["Plane-wave PAW DFT in VASP 6.6.1, as the difference of total energies with and without a core hole, corrected on a surface for the hole's periodic images. Each functional takes the same structure, which r²SCAN+rVV10 in our DFT code relaxed, mostly from a learned potential's proposal. Each element's binding energies are tied to one measured line, so the functionals' agreement on their size shows little, and it's their changes between members that test them. The runs have a frozen core, and on our test molecules r²SCAN's 2p shifts of Al, Si, P and S were on average 6 to 7% larger than all-electron PySCF's, by up to 0.6 eV, and some metals' were off by as large a share or more. A small shift whose initial- and final-state parts nearly cancel can be off by a larger one. A member with unlike atoms of an element gives the sort that its note names. Unless the quantity names an element, that atom can be of another element from one member to the next, as the one that binds comes first. Outside metals each face has its own zero, its vacuum level, so a change of binding energy between faces includes that of their potentials, and spectra wouldn't show it as it stands. Members can differ in their site and coverage, and their own records have the known errors."], "members": [{"member": "Hf(NMe₂)₄", "note": "4f7/2 of Hf in C4H13HfN2O, bonded to 2 N and O, and to 2 O of the surface; its sort is unchecked against measurements", "r²SCAN": 20.3, "HSE06": 20.3, "PBEsol": 19.98}, {"member": "HfCp(NMe₂)₃", "note": "4f7/2 of Hf in C7H12HfNO, bonded to N, O and 5 C, and to 2 O of the surface; its sort is unchecked against measurements", "r²SCAN": 20.4, "HSE06": 20.36, "PBEsol": 20.08}], "agreement": {"margin": 0.1, "all methods": {"on_each_member's_sign": {"agree": 2, "disagree": 0}, "on_each_pair's_order": {"agree": 0, "disagree": 0, "too_close_to_tell": 1}}, "HSE06 against r²SCAN": {"on_each_member's_sign": {"agree": 2, "disagree": 0}, "on_each_pair's_order": {"agree": 0, "disagree": 0, "too_close_to_tell": 1}, "mean_difference": -0.02, "mean_absolute_difference_as_percent_of_the_mean_size": 0.1, "mean_absolute_difference_in_changes_between_members_as_percent_of_their_mean_size": null}, "PBEsol against r²SCAN": {"on_each_member's_sign": {"agree": 2, "disagree": 0}, "on_each_pair's_order": {"agree": 0, "disagree": 0, "too_close_to_tell": 1}, "mean_difference": -0.32, "mean_absolute_difference_as_percent_of_the_mean_size": 1.6, "mean_absolute_difference_in_changes_between_members_as_percent_of_their_mean_size": null}}}, {"quantity": "N 1s binding energy from the clean face's vacuum level, in eV", "methods_and_checks": ["Plane-wave PAW DFT in VASP 6.6.1, as the difference of total energies with and without a core hole, corrected on a surface for the hole's periodic images. Each functional takes the same structure, which r²SCAN+rVV10 in our DFT code relaxed, mostly from a learned potential's proposal. Each element's binding energies are tied to one measured line, so the functionals' agreement on their size shows little, and it's their changes between members that test them. The runs have a frozen core, and on our test molecules r²SCAN's 2p shifts of Al, Si, P and S were on average 6 to 7% larger than all-electron PySCF's, by up to 0.6 eV, and some metals' were off by as large a share or more. A small shift whose initial- and final-state parts nearly cancel can be off by a larger one. A member with unlike atoms of an element gives the sort that its note names. Unless the quantity names an element, that atom can be of another element from one member to the next, as the one that binds comes first. Outside metals each face has its own zero, its vacuum level, so a change of binding energy between faces includes that of their potentials, and spectra wouldn't show it as it stands. Members can differ in their site and coverage, and their own records have the known errors."], "members": [{"member": "Hf(NMe₂)₄", "note": "1s of N in C4H13HfN2O, bonded to 2 C and Hf, and to Hf of the surface; its sort is unchecked against measurements", "r²SCAN": 402.52, "HSE06": 402.62, "PBEsol": 402.66}, {"member": "HfCp(NMe₂)₃", "note": "1s of N in C7H12HfNO, bonded to 2 C and Hf; its sort is unchecked against measurements", "r²SCAN": 401.99, "HSE06": 402.04, "PBEsol": 402.18}], "agreement": {"margin": 0.1, "all methods": {"on_each_member's_sign": {"agree": 2, "disagree": 0}, "on_each_pair's_order": {"agree": 1, "disagree": 0}}, "HSE06 against r²SCAN": {"on_each_member's_sign": {"agree": 2, "disagree": 0}, "on_each_pair's_order": {"agree": 1, "disagree": 0}, "mean_difference": 0.075, "mean_absolute_difference_as_percent_of_the_mean_size": 0.0, "mean_absolute_difference_in_changes_between_members_as_percent_of_their_mean_size": 9.4}, "PBEsol against r²SCAN": {"on_each_member's_sign": {"agree": 2, "disagree": 0}, "on_each_pair's_order": {"agree": 1, "disagree": 0}, "mean_difference": 0.165, "mean_absolute_difference_as_percent_of_the_mean_size": 0.0, "mean_absolute_difference_in_changes_between_members_as_percent_of_their_mean_size": 9.4}}}, {"quantity": "O 1s binding energy from the clean face's vacuum level, in eV", "methods_and_checks": ["Plane-wave PAW DFT in VASP 6.6.1, as the difference of total energies with and without a core hole, corrected on a surface for the hole's periodic images. Each functional takes the same structure, which r²SCAN+rVV10 in our DFT code relaxed, mostly from a learned potential's proposal. Each element's binding energies are tied to one measured line, so the functionals' agreement on their size shows little, and it's their changes between members that test them. The runs have a frozen core, and on our test molecules r²SCAN's 2p shifts of Al, Si, P and S were on average 6 to 7% larger than all-electron PySCF's, by up to 0.6 eV, and some metals' were off by as large a share or more. A small shift whose initial- and final-state parts nearly cancel can be off by a larger one. A member with unlike atoms of an element gives the sort that its note names. Unless the quantity names an element, that atom can be of another element from one member to the next, as the one that binds comes first. Outside metals each face has its own zero, its vacuum level, so a change of binding energy between faces includes that of their potentials, and spectra wouldn't show it as it stands. Members can differ in their site and coverage, and their own records have the known errors."], "members": [{"member": "Hf(NMe₂)₄", "note": "1s of O in C4H13HfN2O, bonded to H and Hf; its sort is unchecked against measurements", "r²SCAN": 536.04, "HSE06": 536.03, "PBEsol": 536.09}, {"member": "HfCp(NMe₂)₃", "note": "1s of O in C7H12HfNO, bonded to H and Hf, and to Hf of the surface; its sort is unchecked against measurements", "r²SCAN": 536.36, "HSE06": 536.36, "PBEsol": 536.36}], "agreement": {"margin": 0.1, "all methods": {"on_each_member's_sign": {"agree": 2, "disagree": 0}, "on_each_pair's_order": {"agree": 1, "disagree": 0}}, "HSE06 against r²SCAN": {"on_each_member's_sign": {"agree": 2, "disagree": 0}, "on_each_pair's_order": {"agree": 1, "disagree": 0}, "mean_difference": -0.005, "mean_absolute_difference_as_percent_of_the_mean_size": 0.0, "mean_absolute_difference_in_changes_between_members_as_percent_of_their_mean_size": 3.1}, "PBEsol against r²SCAN": {"on_each_member's_sign": {"agree": 2, "disagree": 0}, "on_each_pair's_order": {"agree": 1, "disagree": 0}, "mean_difference": 0.025, "mean_absolute_difference_as_percent_of_the_mean_size": 0.0, "mean_absolute_difference_in_changes_between_members_as_percent_of_their_mean_size": 15.6}}}, {"quantity": "C 1s binding energy from the clean face's vacuum level, in eV", "methods_and_checks": ["Plane-wave PAW DFT in VASP 6.6.1, as the difference of total energies with and without a core hole, corrected on a surface for the hole's periodic images. Each functional takes the same structure, which r²SCAN+rVV10 in our DFT code relaxed, mostly from a learned potential's proposal. Each element's binding energies are tied to one measured line, so the functionals' agreement on their size shows little, and it's their changes between members that test them. The runs have a frozen core, and on our test molecules r²SCAN's 2p shifts of Al, Si, P and S were on average 6 to 7% larger than all-electron PySCF's, by up to 0.6 eV, and some metals' were off by as large a share or more. A small shift whose initial- and final-state parts nearly cancel can be off by a larger one. A member with unlike atoms of an element gives the sort that its note names. Unless the quantity names an element, that atom can be of another element from one member to the next, as the one that binds comes first. Outside metals each face has its own zero, its vacuum level, so a change of binding energy between faces includes that of their potentials, and spectra wouldn't show it as it stands. Members can differ in their site and coverage, and their own records have the known errors."], "members": [{"member": "Hf(NMe₂)₄", "note": "1s of C in C4H13HfN2O, bonded to 3 H and N; its sort is unchecked against measurements", "r²SCAN": 290.0, "HSE06": 290.05, "PBEsol": 289.92}, {"member": "HfCp(NMe₂)₃", "note": "1s of C in C7H12HfNO, bonded to H, 2 C and Hf; its sort is unchecked against measurements", "r²SCAN": 289.27, "HSE06": 289.4, "PBEsol": 289.3}], "agreement": {"margin": 0.1, "all methods": {"on_each_member's_sign": {"agree": 2, "disagree": 0}, "on_each_pair's_order": {"agree": 1, "disagree": 0}}, "HSE06 against r²SCAN": {"on_each_member's_sign": {"agree": 2, "disagree": 0}, "on_each_pair's_order": {"agree": 1, "disagree": 0}, "mean_difference": 0.09, "mean_absolute_difference_as_percent_of_the_mean_size": 0.0, "mean_absolute_difference_in_changes_between_members_as_percent_of_their_mean_size": 11.0}, "PBEsol against r²SCAN": {"on_each_member's_sign": {"agree": 2, "disagree": 0}, "on_each_pair's_order": {"agree": 1, "disagree": 0}, "mean_difference": -0.025, "mean_absolute_difference_as_percent_of_the_mean_size": 0.0, "mean_absolute_difference_in_changes_between_members_as_percent_of_their_mean_size": 15.1}}}, {"quantity": "shift from the substrate's own line, of a surface atom that the species has changed, in eV", "methods_and_checks": ["Plane-wave PAW DFT in VASP 6.6.1, as the difference of total energies with and without a core hole, corrected on a surface for the hole's periodic images. Each functional takes the same structure, which r²SCAN+rVV10 in our DFT code relaxed, mostly from a learned potential's proposal. Each element's binding energies are tied to one measured line, so the functionals' agreement on their size shows little, and it's their changes between members that test them. The runs have a frozen core, and on our test molecules r²SCAN's 2p shifts of Al, Si, P and S were on average 6 to 7% larger than all-electron PySCF's, by up to 0.6 eV, and some metals' were off by as large a share or more. A small shift whose initial- and final-state parts nearly cancel can be off by a larger one. A member with unlike atoms of an element gives the sort that its note names. Unless the quantity names an element, that atom can be of another element from one member to the next, as the one that binds comes first. Outside metals each face has its own zero, its vacuum level, so a change of binding energy between faces includes that of their potentials, and spectra wouldn't show it as it stands. Members can differ in their site and coverage, and their own records have the known errors."], "members": [{"member": "Hf(NMe₂)₄", "note": "1s of surface O bonded to Hf, and to Hf of the species; its sort is unchecked against measurements", "r²SCAN": 0.1, "HSE06": 0.09, "PBEsol": 0.08}, {"member": "HfCp(NMe₂)₃", "note": "1s of surface O bonded to Hf, and to Hf of the species; its sort is unchecked against measurements", "r²SCAN": -0.22, "HSE06": -0.25, "PBEsol": -0.23}], "agreement": {"margin": 0.1, "all methods": {"on_each_member's_sign": {"agree": 1, "disagree": 0, "too_close_to_tell": 1}, "on_each_pair's_order": {"agree": 1, "disagree": 0}}, "HSE06 against r²SCAN": {"on_each_member's_sign": {"agree": 1, "disagree": 0, "too_close_to_tell": 1}, "on_each_pair's_order": {"agree": 1, "disagree": 0}, "mean_difference": -0.02, "mean_absolute_difference_as_percent_of_the_mean_size": 12.5, "mean_absolute_difference_in_changes_between_members_as_percent_of_their_mean_size": 6.2}, "PBEsol against r²SCAN": {"on_each_member's_sign": {"agree": 1, "disagree": 0, "too_close_to_tell": 1}, "on_each_pair's_order": {"agree": 1, "disagree": 0}, "mean_difference": -0.015, "mean_absolute_difference_as_percent_of_the_mean_size": 9.4, "mean_absolute_difference_in_changes_between_members_as_percent_of_their_mean_size": 3.1}}}]}